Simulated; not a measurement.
{"material": "amorphous SiO₂/largely crystalline HfO₂ with an oxide layer of 50% Dy and 50% La, at 3.6×10¹⁴ cations/cm²", "family": "thinner and thicker dipole layers between amorphous silica and largely crystalline hafnia", "design": {"dopant": "La", "codopant": "Dy", "share": 50, "cations": 4}, "added_cations_1e14_per_cm2": {"Dy": 1.81, "La": 1.81}, "method": "Learned potentials made this structure. NEP89 quenched the two films, and PET-MAD relaxed them, and then, with every mass set to 25 u, melted the middle of the stack at 5000 K, held it at 3200 K for 4.5 ps, cooled it to 1400 K in 9 ps and then to 100 K, and relaxed it. r²SCAN in our DFT code at 500 eV (PAW, Γ point, dipole correction) then relaxed it for up to 12 steps, towards 0.12 eV/Å. Atoms tagged 0 stayed where the potentials put them, and those tagged 2 moved as one body. The undoped stacks' and crystalline oxides' values were calculated beforehand in our DFT code, with the same PAW files. A threshold shift is the vacuum step of a blank, which is the same stack with a layer of HfO₂, less this stack's. The learned potential is poor for open 4f shells, so it melted Y in place of Dy, and only the DFT relaxation tells the two apart. There Dy is trivalent, with its 4f electrons held in the core, so their levels are left out of the gap. The blank's layer has as many cations as this one. What HSE06 adds to the blank is taken from a blank with eight. No cell was tested for whether bonds still join the silica to the hafnia.", "check_against_measurements": "At this dose the method failed its check. With La, Al and Y, mean shifts from the blank were 0.165 V off, where predicting no shift gives 0.166, though the three came out in the measured order. From the stack with no layer, which wasn't the check's zero, they were 0.05 V off. The measured values were interpolated or scaled from other doses, and the other elements and quantities are unchecked at this one. Measured with Dy alone, in other stacks: about −0.25 V from a 1 nm cap, of which an unknown share reached the interface (Van Elshocht et al., Journal of Vacuum Science and Technology B 27, 209, 2009). Measured with La alone, in other stacks: −55 mV for each 10¹⁴/cm² (Suarez-Segovia et al., IEEE Electron Device Letters), and −0.35 V from a cap of unknown dose (Sato et al., VLSI Symposium 2008).", "limits": "There is no silicon channel, gate metal or fixed charge, and the layer was put at the interface by hand. The potentials have no explicit long-range electrostatics. PET-MAD's energies favour large dipoles more than r²SCAN's do, so it probably exaggerates differences between layers. The slab's free faces can set its gap. The melt's height is fixed by an assumed volume for each oxide, which the added thickness mostly repeats.", "note": "This is one small glass. Its step scatters from glass to glass by 0.6 to 1.2 V, depending on the layer, so only the mean of many is a prediction. A state's shares are as our DFT code divides it among the atoms, and another division would give other shares.", "caution": "Some of these results are doubtful; see the notes after them.", "zero_of_the_shifts": "The blank only adds HfO₂ to HfO₂, which should shift nothing, yet its vacuum step lies 0.21 ± 0.05 V from that of the stack with no layer, for an unknown cause. So the zero of these shifts is unsure by about that much, and those from the blank were mostly more negative than the measured ones.", "threshold_shift_of_all_cells_V": {"mean": -0.312, "standard_error": 0.072, "cells": 128, "mean_from_the_stack_with_no_layer": -0.099}, "r2SCAN": {"vacuum_step_hafnia_less_silica_eV": -2.285, "slab_gap_eV": 3.284, "highest_filled_state_shares": {"Si": 0.01, "O": 0.94, "Hf": 0.01, "Dy": 0.02, "La": 0.03}, "lowest_empty_state_shares": {"Si": 0.0, "O": 0.39, "Hf": 0.61, "Dy": 0.0, "La": 0.0}, "threshold_shift_V": 0.754, "largest_force_left_eV_per_angstrom": 0.068, "dopants": {"Dy": {"effective_coordination_number": 5.23, "oxygen_bond_angstrom": 2.267, "share_of_its_oxygens_on_Si": 0.45, "share_of_its_oxygens_on_Hf": 0.55}, "La": {"effective_coordination_number": 4.74, "oxygen_bond_angstrom": 2.366, "share_of_its_oxygens_on_Si": 0.56, "share_of_its_oxygens_on_Hf": 0.33}}, "Si_O_Si_bridges": 43, "oxygens_on_one_Si": 10, "O_O_bonds": 0}, "structure_from_the_learned_potentials": {"cell_angstrom": [10.5, 10.5, 28.0], "elements": "Si O O Si O O O O O O O O O O Si O O O O Si O Si O Si O O O Si O O Si O Si Si O O O O O Si O O Si Si Si Si Si O O O O O O Si Si O O O Si Si Si Si O O O O O O Si Si O O O O Hf O O Hf Hf O O Hf O O O O O Hf Hf O O Hf Hf O O Hf O O O O O Hf O O O Hf Hf Hf O O Hf O O O Hf O O O O O O O O Hf O Hf Hf Hf Hf O O O O O O O O Hf Hf Hf Hf O O O O O O Dy La Dy O O La O", "tags": "1001111100110100100000001010110110011001000101000001100100111100111110012212212222211111122211212111212122211212122211221122112121112212122211111111111111", "positions_angstrom": [[5.619, 5.287, 10.022], [6.033, 1.217, 6.425], [3.886, 8.082, 8.741], [5.316, 6.322, 13.565], [4.44, 2.447, 15.285], [1.679, 9.072, 13.917], [0.195, 0.526, 9.306], [7.06, 4.703, 10.46], [4.447, 2.524, 8.152], [1.002, 2.716, 5.388], [2.452, 5.603, 10.699], [7.815, 2.194, 11.557], [8.086, 0.843, 8.111], [1.381, 7.78, 9.82], [3.244, 1.565, 8.681], [6.092, 9.52, 7.957], [5.002, 6.842, 15.063], [9.304, 9.105, 8.16], [6.905, 5.936, 6.154], [1.547, 9.244, 5.992], [5.449, 5.414, 8.404], [9.769, 4.477, 8.621], [0.288, 3.91, 7.52], [2.596, 6.413, 6.115], [8.415, 10.421, 13.052], [10.462, 9.365, 5.713], [8.573, 10.339, 10.508], [6.982, 0.121, 7.127], [3.937, 5.899, 12.824], [4.586, 4.26, 10.739], [2.14, 1.703, 6.003], [8.965, 4.404, 12.301], [4.988, 8.131, 11.473], [4.805, 9.402, 8.928], [7.857, 9.764, 6.059], [9.093, 3.419, 9.643], [3.589, 8.663, 12.096], [8.753, 5.523, 7.93], [1.642, 5.239, 5.517], [3.407, 4.787, 11.728], [5.622, 3.816, 6.252], [9.032, 7.354, 6.096], [8.516, 5.862, 6.366], [8.753, 0.868, 11.786], [4.952, 2.414, 6.601], [1.048, 0.939, 10.648], [9.152, 8.893, 6.524], [4.192, 6.049, 6.095], [2.104, 0.169, 5.451], [2.278, 7.878, 5.41], [9.487, 4.816, 5.506], [2.395, 1.752, 10.089], [1.698, 10.275, 11.563], [5.515, 5.344, 6.768], [2.284, 7.912, 8.492], [5.394, 9.343, 10.451], [2.138, 6.531, 7.67], [2.01, 1.713, 7.639], [9.179, 10.487, 9.02], [2.61, 9.756, 12.829], [1.036, 6.36, 10.566], [8.219, 3.708, 11.037], [3.814, 0.082, 8.519], [1.738, 9.137, 7.595], [0.103, 5.439, 9.64], [10.345, 1.509, 11.662], [5.288, 6.773, 10.617], [2.571, 3.684, 12.515], [4.041, 0.884, 15.028], [0.465, 4.179, 5.93], [3.65, 2.209, 5.653], [5.848, 7.801, 12.842], [7.324, 10.079, 22.546], [2.076, 3.068, 22.563], [7.566, 8.333, 18.548], [2.076, 10.072, 22.551], [4.519, 6.565, 22.612], [2.113, 8.466, 18.49], [5.948, 3.068, 21.071], [9.763, 3.072, 22.609], [7.323, 3.075, 22.539], [0.703, 10.073, 21.079], [9.765, 6.575, 22.603], [9.801, 3.336, 14.925], [10.478, 6.239, 14.935], [3.374, 0.523, 13.587], [3.857, 5.127, 17.422], [5.015, 3.222, 17.059], [7.639, 4.864, 18.409], [2.076, 6.575, 22.561], [4.519, 3.063, 22.607], [0.705, 3.074, 21.088], [2.238, 4.571, 18.508], [8.71, 3.134, 18.57], [10.088, 4.823, 20.794], [4.896, 9.946, 17.34], [2.112, 8.32, 20.599], [0.876, 10.112, 18.91], [6.187, 9.999, 18.982], [3.262, 0.505, 16.463], [7.36, 8.322, 20.594], [10.43, 6.381, 16.901], [10.087, 8.324, 20.788], [1.001, 4.635, 16.955], [2.115, 4.825, 20.606], [8.618, 8.323, 22.176], [3.368, 1.315, 22.184], [7.514, 1.398, 18.45], [1.329, 6.51, 18.808], [7.362, 4.83, 20.59], [2.189, 1.238, 18.364], [4.519, 10.065, 22.61], [8.917, 4.923, 16.776], [9.765, 10.073, 22.602], [8.615, 1.323, 22.173], [7.359, 1.324, 20.588], [8.724, 1.366, 16.81], [8.864, 6.822, 18.312], [10.087, 1.326, 20.789], [4.832, 1.316, 20.788], [3.794, 8.036, 17.452], [6.238, 6.573, 18.872], [4.837, 4.819, 20.796], [3.368, 8.315, 22.185], [6.217, 3.239, 18.893], [5.152, 6.607, 16.971], [8.615, 4.823, 22.176], [10.036, 10.211, 17.018], [5.949, 10.069, 21.077], [3.448, 2.826, 18.273], [8.689, 10.004, 18.515], [0.989, 2.989, 18.97], [2.112, 1.328, 20.6], [4.836, 8.317, 20.794], [9.09, 9.343, 15.587], [7.325, 6.574, 22.555], [3.415, 10.138, 18.78], [0.706, 6.574, 21.084], [5.954, 6.569, 21.082], [3.371, 4.816, 22.19], [9.997, 3.024, 16.848], [8.071, 7.249, 14.251], [6.404, 8.425, 16.879], [0.789, 1.36, 16.874], [0.695, 8.355, 17.031], [6.352, 4.81, 16.767], [6.308, 5.094, 13.558], [8.192, 5.125, 14.472], [10.156, 8.212, 13.546], [7.134, 9.15, 14.521], [0.415, 6.55, 12.035], [5.271, 10.286, 15.23], [0.603, 4.327, 13.288], [5.878, 1.348, 17.284]]}, "structure_after_r2SCAN": {"cell_angstrom": [10.5, 10.5, 28.0], "elements": "Si O O Si O O O O O O O O O O Si O O O O Si O Si O Si O O O Si O O Si O Si Si O O O O O Si O O Si Si Si Si Si O O O O O O Si Si O O O Si Si Si Si O O O O O O Si Si O O O O Hf O O Hf Hf O O Hf O O O O O Hf Hf O O Hf Hf O O Hf O O O O O Hf O O O Hf Hf Hf O O Hf O O O Hf O O O O O O O O Hf O Hf Hf Hf Hf O O O O O O O O Hf Hf Hf Hf O O O O O O Dy La Dy O O La O", "tags": "1001111100110100100000001010110110011001000101000001100100111100111110012212212222211111122211212111212122211212122211221122112121112212122211111111111111", "positions_angstrom": [[5.663, 5.242, 9.992], [6.033, 1.217, 6.425], [3.886, 8.082, 8.741], [5.332, 6.238, 13.396], [4.556, 2.365, 15.044], [1.695, 9.075, 13.854], [0.194, 0.554, 9.258], [7.113, 4.681, 10.405], [4.447, 2.524, 8.152], [1.002, 2.716, 5.388], [2.456, 5.391, 10.599], [7.835, 2.169, 11.528], [8.086, 0.843, 8.111], [1.44, 7.727, 9.847], [3.244, 1.565, 8.681], [6.092, 9.52, 7.957], [5.004, 6.72, 14.894], [9.304, 9.105, 8.16], [6.905, 5.936, 6.154], [1.547, 9.244, 5.992], [5.449, 5.414, 8.404], [9.769, 4.477, 8.621], [0.288, 3.91, 7.52], [2.596, 6.413, 6.115], [8.489, 10.404, 13.019], [10.462, 9.365, 5.713], [8.611, 10.324, 10.493], [6.982, 0.121, 7.127], [3.93, 5.813, 12.7], [4.663, 4.168, 10.679], [2.14, 1.703, 6.003], [9.012, 4.381, 12.221], [4.964, 8.081, 11.394], [4.805, 9.402, 8.928], [7.857, 9.764, 6.059], [9.123, 3.37, 9.607], [3.531, 8.558, 11.978], [8.753, 5.523, 7.93], [1.642, 5.239, 5.517], [3.458, 4.641, 11.642], [5.622, 3.816, 6.252], [9.032, 7.354, 6.096], [8.516, 5.862, 6.366], [8.796, 0.862, 11.756], [4.952, 2.414, 6.601], [1.053, 0.925, 10.598], [9.152, 8.893, 6.524], [4.192, 6.049, 6.095], [2.104, 0.169, 5.451], [2.278, 7.878, 5.41], [9.487, 4.816, 5.506], [2.401, 1.748, 10.092], [1.653, 10.195, 11.464], [5.515, 5.344, 6.768], [2.284, 7.912, 8.492], [5.403, 9.331, 10.444], [2.138, 6.531, 7.67], [2.01, 1.713, 7.639], [9.187, 10.493, 8.994], [2.604, 9.693, 12.707], [1.112, 6.274, 10.516], [8.247, 3.673, 10.984], [3.814, 0.082, 8.519], [1.738, 9.137, 7.595], [0.076, 5.443, 9.636], [10.376, 1.511, 11.634], [5.306, 6.724, 10.57], [2.684, 3.524, 12.463], [4.129, 0.813, 14.789], [0.465, 4.179, 5.93], [3.65, 2.209, 5.653], [5.82, 7.761, 12.761], [7.481, 9.98, 22.264], [2.233, 2.969, 22.281], [7.714, 8.254, 18.254], [2.233, 9.974, 22.269], [4.676, 6.466, 22.33], [2.244, 8.369, 18.217], [6.105, 2.969, 20.789], [9.92, 2.973, 22.327], [7.48, 2.976, 22.257], [0.86, 9.974, 20.797], [9.922, 6.476, 22.321], [9.85, 3.226, 14.714], [10.522, 6.169, 14.735], [3.426, 0.465, 13.372], [4.008, 5.023, 17.211], [5.146, 3.14, 16.804], [7.771, 4.768, 18.148], [2.232, 6.476, 22.279], [4.676, 2.964, 22.325], [0.862, 2.975, 20.806], [2.364, 4.463, 18.224], [8.825, 3.022, 18.318], [10.245, 4.724, 20.512], [5.004, 9.851, 17.085], [2.269, 8.222, 20.317], [1.008, 10.024, 18.633], [6.322, 9.896, 18.704], [3.36, 0.434, 16.227], [7.517, 8.223, 20.312], [10.56, 6.281, 16.672], [10.244, 8.225, 20.506], [1.151, 4.528, 16.657], [2.272, 4.726, 20.324], [8.775, 8.224, 21.894], [3.525, 1.216, 21.902], [7.646, 1.287, 18.174], [1.461, 6.403, 18.544], [7.519, 4.732, 20.308], [2.317, 1.142, 18.069], [4.676, 9.966, 22.328], [9.064, 4.823, 16.565], [9.922, 9.974, 22.32], [8.772, 1.224, 21.891], [7.516, 1.225, 20.306], [8.85, 1.247, 16.554], [8.99, 6.731, 18.072], [10.244, 1.227, 20.507], [4.989, 1.217, 20.506], [3.93, 7.938, 17.237], [6.389, 6.482, 18.616], [4.994, 4.72, 20.514], [3.524, 8.216, 21.903], [6.339, 3.153, 18.621], [5.274, 6.508, 16.766], [8.772, 4.724, 21.894], [10.169, 10.104, 16.779], [6.106, 9.97, 20.795], [3.568, 2.726, 17.986], [8.839, 9.915, 18.294], [1.114, 2.889, 18.691], [2.269, 1.229, 20.318], [4.992, 8.218, 20.512], [9.123, 9.141, 15.487], [7.482, 6.475, 22.273], [3.541, 10.05, 18.521], [0.863, 6.475, 20.802], [6.111, 6.47, 20.8], [3.528, 4.717, 21.908], [10.111, 2.917, 16.604], [8.119, 7.17, 13.981], [6.511, 8.334, 16.609], [0.91, 1.266, 16.59], [0.831, 8.253, 16.783], [6.502, 4.725, 16.482], [6.343, 5.03, 13.35], [8.234, 5.057, 14.287], [10.206, 8.151, 13.361], [7.198, 9.059, 14.344], [0.549, 6.463, 12.003], [5.334, 10.196, 14.993], [0.71, 4.252, 13.161], [6.004, 1.254, 17.027]]}, "notes_on_the_results": {"known_limit": "Where our DFT code holds a lanthanide's 4f shell in the core, it uses pslibrary's PAW files with an added f projector. That projector was set by agreement with VASP, so a repeat in VASP isn't wholly independent. "}, "run_times": ["melt and quench of 2 cells with the learned potential PET-MAD, 64 runs (154 atoms): 1,974 to 5,751 s each on 4 vCPUs (AMD EPYC, Intel Xeon).", "r²SCAN relaxation in our DFT code, 128 runs (154 atoms): 101 to 719 s each on 16 vCPUs (AMD EPYC, Intel Xeon).", "HSE06 single point in our DFT code, 4 runs (154 atoms): 476 to 935 s each on 16 vCPUs (AMD EPYC, Intel Xeon)."]}